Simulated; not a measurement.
{"formula": "C3H6Br2Cu2N6", "space_group": "P2_1/m", "property": "Bader charges", "method": {"name": "r²SCAN+rVV10, with Bader's analysis of the density", "program": "our DFT code", "known_error": "In our tests on over 100 crystals, our DFT code's and VASP's mean charges of an element differed by 0.01 e in the median, and by about 0.3 e at most, in perchlorates, where our DFT code's match a calculation with all the electrons."}, "notes": ["A Bader charge is not an oxidation state: in a salt it's usually smaller, and in an alloy it also counts how the atoms share the space.", "Our own script averages the atoms' charges, and gives any maximum of the density on a bond between two like atoms of a non-metal or metalloid to those atoms.", "The remaining notes are on the crystal's structure and ground state.", "r²SCAN binds monovalent Cu in halides too weakly against divalent Cu and the metal, by 0.3 to 0.5 eV for each Cu atom in our tests against measurement. So it makes the real CuCl, CuBr and CuI unstable, and halides with less Cu too stable.", "r²SCAN+rVV10 puts Cu's and Ag's filled d levels too high, so such a compound's gap is typically 0.6 to 1.1 eV too narrow, and can close."], "structure": {"cell": {"a": 3.742, "b": 16.17, "c": 7.446, "beta": 99.51}, "sites": [["Cu", "4f", 0.1691, 0.0692, 0.0273], ["C", "2e", 0.1841, 0.25, 0.0767], ["C", "4f", 0.0186, 0.1803, 0.3173], ["N", "2e", 0.2871, 0.25, 0.9137], ["N", "2e", 0.96, 0.25, 0.4031], ["N", "4f", 0.0386, 0.6094, 0.6006], ["N", "4f", 0.1321, 0.1761, 0.1532], ["H", "4f", 0.0354, 0.5553, 0.6679], ["H", "4f", 0.1546, 0.6114, 0.4875], ["H", "4f", 0.3473, 0.196, 0.8571], ["Br", "4f", 0.398, 0.5559, 0.2039]], "relaxed_in": "r²SCAN+rVV10", "starting_structure": "a measured one from the Crystallography Open Database"}, "values": {"mean_charges_e": {"Cu": 0.55, "C": 1.71, "N": -1.3, "H": 0.46, "Br": -0.59}, "mean_basin_volumes_Å3": {"Cu": 13.6, "C": 4.7, "N": 15.6, "H": 3.3, "Br": 31.9}}, "ground_state": {"method": "r²SCAN+rVV10", "program": "our DFT code", "energy_above_hull_meV_per_atom": 50, "magnetic_order": "none"}, "notes_on_the_results": {"notes": ["The remaining notes are on the crystal's structure and ground state.", "Its volume ends 5% smaller than in the measured structure from which it began. The calculation leaves out thermal and zero-point expansion."]}, "run_times": {"this_property": ["Our DFT code, r²SCAN+rVV10 single point with Bader charges (38 atoms, 100 k-points): 27 s on 16 vCPUs (AMD EPYC)."]}}